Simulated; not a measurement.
{"material": "amorphous TiZnO₃ on GaN", "family": "amorphous insulators on GaN and silicon carbide", "design": {"channel": "GaN", "host": "Ti", "guest": "Zn", "share": 0.5, "nitrogen": 0}, "what": "one cell of amorphous TiZnO₃", "formula": "Ti23Zn23O69", "method": "Quenched from the melt with the learned potential PET-MAD, which also gave the vibrations, and relaxed with its cell in r²SCAN (our DFT code). The gap with vibrations is from one snapshot, so its difference from the gap at rest is noisy. A gap is at Γ. It passes over one filled level for every 20 anions, and up to as many empty ones that are spread over fewer than ten atoms. The optical permittivity is from r²SCAN in VASP.", "check_against_measurements": {"summary": "Barriers for holes were compared with 18 photoemission values from three groups, mostly of simple oxides on GaN. A change of insulator within one group's values was 0.63 eV off, against 1.03 eV for predicting no change, but among the metal oxides alone it was hardly better than predicting no change. Barriers for electrons failed the same check (1.6 eV off, no better than no change), and oxynitrides, the interface's own dipole and the other properties are unchecked.", "properties": {"barrier for holes": {"bar": "missed, with an error in a change of 0.63 eV, where 0.5 was allowed and predicting no change gives 1.03", "least_change_taken_as_resolved": "0.65 eV"}}, "failed": {"barrier for electrons": "an error in a change of 1.63 eV, against a bar of 0.50 and 1.60 for predicting no change"}}, "known_limit": "Against 12 measured cases on GaN and SiC, ten of this method's conduction edges were within about 0.8 eV, as often high as low. MgO's was about 3 eV too low, and that of an oxide of Al and Ti 1.5 eV too high. So a change in the barrier for electrons between insulators was no better than predicting none.", "caveats": ["By our own rule, a cell is partly crystallised if its cations' strongest Bragg peak is over half a perfect crystal's. Glassy ones have 0.15 to 0.4 of it, and some lie between.", "The hybrid's gaps of these glasses can miss those of real films by about 2 eV either way. Silica's is 9.9 eV against a measured 8.9 (Afanas'ev and Stesmans, 2000), and MgO's barriers on GaN are 2.3 eV for holes and 0.1 for electrons, against a measured 1.2 and 2.8 (Supardan and colleagues, 2019)."], "quench_ps": 15.0, "partly_crystallised": false, "density_g_cm3": 4.1, "optical_permittivity_zz": 4.1, "gap_ev": {"r2scan": 3.425, "hse06": 4.691, "dielectric_dependent_pbe0": 5.398, "dielectric_dependent_pbe0_with_vibrations": 5.263}, "cations": {"Ti": {"anions_around": 5.261, "median_bond_angstrom": 1.921}, "Zn": {"anions_around": 4.043, "median_bond_angstrom": 1.969}}, "largest_force_left_ev_angstrom": 0.032, "structure_from_learned_potential": {"lattice_angstrom": [[11.364, 0.0, 0.0], [0.0, 11.364, 0.0], [0.0, 0.0, 11.364]], "sites_fractional": [["O", 0.5634, 0.344, 0.7408], ["O", 0.9438, 0.6574, 0.4634], ["O", 0.3868, 0.2259, 0.9158], ["O", 0.546, 0.5746, 0.6179], ["Ti", 0.199, 0.9013, 0.2058], ["Ti", 0.8709, 0.7318, 0.5869], ["Ti", 0.6399, 0.448, 0.3973], ["Ti", 0.2582, 0.0309, 0.9174], ["O", 0.5948, 0.3585, 0.2662], ["Zn", 0.5824, 0.185, 0.7886], ["O", 0.4652, 0.4708, 0.415], ["Zn", 0.0623, 0.1956, 0.8832], ["Zn", 0.3368, 0.3752, 0.974], ["O", 0.6487, 0.8428, 0.2893], ["Ti", 0.4036, 0.8509, 0.0416], ["Zn", 0.2871, 0.707, 0.3507], ["Ti", 0.2479, 0.5817, 0.7405], ["O", 0.6724, 0.6206, 0.3974], ["O", 0.7555, 0.2117, 0.7729], ["Ti", 0.6625, 0.9377, 0.1607], ["O", 0.3479, 0.4624, 0.6314], ["Ti", 0.9309, 0.3351, 0.3128], ["O", 0.4272, 0.455, 0.0994], ["Ti", 0.065, 0.4595, 0.0443], ["O", 0.2265, 0.5719, 0.4569], ["O", 0.029, 0.447, 0.2107], ["Ti", 0.1702, 0.4711, 0.3253], ["Zn", 0.5942, 0.6564, 0.9893], ["O", 0.5783, 0.5649, 0.8468], ["O", 0.8113, 0.4394, 0.3341], ["O", 0.8001, 0.0322, 0.5936], ["O", 0.1214, 0.0448, 0.5266], ["O", 0.4369, 0.6952, 0.0282], ["Ti", 0.9964, 0.2967, 0.5744], ["O", 0.1941, 0.7135, 0.8229], ["O", 0.9359, 0.0802, 0.8982], ["O", 0.3834, 0.8878, 0.2174], ["O", 0.1404, 0.9277, 0.9207], ["O", 0.3378, 0.6856, 0.6527], ["Zn", 0.9564, 0.9834, 0.5363], ["Zn", 0.9706, 0.4682, 0.7998], ["Zn", 0.6463, 0.672, 0.7292], ["O", 0.1565, 0.8115, 0.3258], ["Zn", 0.8584, 0.7956, 0.8266], ["O", 0.9776, 0.1677, 0.6803], ["O", 0.3333, 0.9726, 0.629], ["O", 0.0681, 0.2127, 0.2501], ["O", 0.702, 0.5655, 0.0982], ["Zn", 0.9733, 0.8289, 0.2777], ["O", 0.9, 0.3985, 0.6602], ["Zn", 0.5977, 0.4354, 0.0954], ["Ti", 0.4071, 0.0538, 0.2421], ["Zn", 0.6756, 0.2264, 0.192], ["O", 0.3713, 0.0278, 0.0516], ["O", 0.9513, 0.9749, 0.3633], ["O", 0.5715, 0.0719, 0.6569], ["O", 0.4465, 0.0767, 0.388], ["O", 0.239, 0.7992, 0.0775], ["Zn", 0.3184, 0.5893, 0.0851], ["Ti", 0.4512, 0.0446, 0.5498], ["O", 0.8099, 0.9751, 0.1225], ["Zn", 0.9013, 0.0734, 0.2337], ["O", 0.3612, 0.1852, 0.5726], ["Ti", 0.2036, 0.2117, 0.1576], ["O", 0.8896, 0.7036, 0.2003], ["O", 0.8197, 0.6571, 0.7215], ["O", 0.7321, 0.8008, 0.538], ["O", 0.3414, 0.4961, 0.8485], ["Zn", 0.3052, 0.3389, 0.5166], ["O", 0.8383, 0.228, 0.2238], ["O", 0.1662, 0.1339, 0.0245], ["O", 0.575, 0.8727, 0.0434], ["Zn", 0.6208, 0.9153, 0.8815], ["Ti", 0.486, 0.4765, 0.75], ["O", 0.3798, 0.2108, 0.1748], ["O", 0.2508, 0.5795, 0.2384], ["Ti", 0.4129, 0.578, 0.5239], ["O", 0.5719, 0.0741, 0.9136], ["O", 0.6705, 0.3592, 0.5141], ["O", 0.2013, 0.3593, 0.0881], ["O", 0.0442, 0.4187, 0.4362], ["Ti", 0.1307, 0.7597, 0.9543], ["Ti", 0.834, 0.6478, 0.052], ["Zn", 0.3932, 0.8328, 0.7221], ["Ti", 0.2172, 0.1207, 0.6286], ["Ti", 0.673, 0.9404, 0.6299], ["Ti", 0.4879, 0.1628, 0.0172], ["O", 0.159, 0.2769, 0.5937], ["O", 0.2679, 0.3463, 0.3436], ["O", 0.2351, 0.0571, 0.2607], ["Zn", 0.0946, 0.0934, 0.3703], ["Ti", 0.8534, 0.0928, 0.7565], ["O", 0.5526, 0.9099, 0.5109], ["O", 0.9225, 0.5334, 0.9777], ["Zn", 0.7356, 0.3419, 0.6638], ["O", 0.7669, 0.9397, 0.7881], ["O", 0.968, 0.7783, 0.9591], ["O", 0.4443, 0.7142, 0.4225], ["O", 0.0991, 0.5367, 0.6974], ["O", 0.051, 0.9369, 0.1525], ["Ti", 0.6012, 0.7695, 0.4204], ["Zn", 0.4174, 0.373, 0.2539], ["O", 0.5766, 0.075, 0.1822], ["O", 0.1504, 0.5904, 0.0149], ["O", 0.0506, 0.3613, 0.91], ["Zn", 0.9647, 0.9569, 0.0067], ["O", 0.3667, 0.8967, 0.8836], ["O", 0.7446, 0.7391, 0.9521], ["Zn", 0.0692, 0.5642, 0.5331], ["Zn", 0.8388, 0.6074, 0.3312], ["O", 0.2005, 0.1182, 0.7897], ["O", 0.9292, 0.2311, 0.4464], ["O", 0.6028, 0.2753, 0.0421], ["O", 0.9602, 0.8445, 0.6417], ["O", 0.5723, 0.8281, 0.7389]]}, "structure_after_r2scan": {"lattice_angstrom": [[11.218, -0.236, -0.151], [-0.236, 11.528, 0.109], [-0.151, 0.109, 11.622]], "sites_fractional": [["O", 0.5721, 0.346, 0.7395], ["O", 0.9363, 0.651, 0.4826], ["O", 0.3812, 0.2372, 0.918], ["O", 0.5518, 0.5768, 0.6292], ["Ti", 0.2016, 0.8839, 0.2018], ["Ti", 0.8725, 0.7361, 0.5966], ["Ti", 0.6306, 0.4529, 0.3992], ["Ti", 0.2587, 0.0187, 0.9061], ["O", 0.5819, 0.3643, 0.2709], ["Zn", 0.5869, 0.1863, 0.7785], ["O", 0.4631, 0.4694, 0.4344], ["Zn", 0.0713, 0.2011, 0.865], ["Zn", 0.3263, 0.3795, 0.9755], ["O", 0.6443, 0.8464, 0.2933], ["Ti", 0.4067, 0.8534, 0.0392], ["Zn", 0.2895, 0.6999, 0.3575], ["Ti", 0.2535, 0.5812, 0.7451], ["O", 0.6668, 0.6249, 0.4011], ["O", 0.7629, 0.2092, 0.7614], ["Ti", 0.656, 0.9446, 0.1688], ["O", 0.3524, 0.4618, 0.639], ["Ti", 0.922, 0.354, 0.3173], ["O", 0.4187, 0.4557, 0.1005], ["Ti", 0.0567, 0.4522, 0.048], ["O", 0.2318, 0.5675, 0.4611], ["O", 0.0388, 0.4355, 0.2196], ["Ti", 0.1763, 0.4666, 0.3296], ["Zn", 0.5911, 0.6585, 0.9896], ["O", 0.58, 0.5646, 0.8532], ["O", 0.8081, 0.454, 0.3374], ["O", 0.8065, 0.0303, 0.5962], ["O", 0.1226, 0.0534, 0.52], ["O", 0.4383, 0.7005, 0.0301], ["Ti", 0.0025, 0.2924, 0.5618], ["O", 0.1979, 0.7015, 0.8278], ["O", 0.9392, 0.0834, 0.8924], ["O", 0.3925, 0.8912, 0.2052], ["O", 0.136, 0.9138, 0.9119], ["O", 0.343, 0.6845, 0.6565], ["Zn", 0.9556, 0.9824, 0.5267], ["Zn", 0.9932, 0.4379, 0.7738], ["Zn", 0.6436, 0.6794, 0.7394], ["O", 0.1728, 0.8094, 0.3286], ["Zn", 0.8521, 0.7999, 0.8453], ["O", 0.9905, 0.1736, 0.6813], ["O", 0.3342, 0.9698, 0.6255], ["O", 0.0652, 0.1866, 0.2357], ["O", 0.6908, 0.5694, 0.1043], ["Zn", 0.9226, 0.8635, 0.2433], ["O", 0.9049, 0.3909, 0.641], ["Zn", 0.5904, 0.4371, 0.097], ["Ti", 0.406, 0.0538, 0.2394], ["Zn", 0.6632, 0.2365, 0.2002], ["O", 0.366, 0.0277, 0.0398], ["O", 0.9507, 0.9815, 0.3577], ["O", 0.5755, 0.0692, 0.6545], ["O", 0.4358, 0.071, 0.3856], ["O", 0.2414, 0.7901, 0.0747], ["Zn", 0.3193, 0.5916, 0.092], ["Ti", 0.4505, 0.0415, 0.5472], ["O", 0.8093, 0.9835, 0.1545], ["Zn", 0.8973, 0.1046, 0.2531], ["O", 0.3695, 0.1842, 0.5701], ["Ti", 0.1946, 0.1961, 0.1426], ["O", 0.8756, 0.7084, 0.2081], ["O", 0.8172, 0.6732, 0.7324], ["O", 0.7321, 0.804, 0.5421], ["O", 0.3444, 0.4925, 0.8491], ["Zn", 0.3286, 0.3411, 0.5145], ["O", 0.8286, 0.2495, 0.2275], ["O", 0.1545, 0.1209, 0.009], ["O", 0.5775, 0.8885, 0.0397], ["Zn", 0.6196, 0.93, 0.8792], ["Ti", 0.4911, 0.4734, 0.7546], ["O", 0.3729, 0.205, 0.1689], ["O", 0.2562, 0.5763, 0.2435], ["Ti", 0.4152, 0.5795, 0.5354], ["O", 0.564, 0.0848, 0.9056], ["O", 0.6682, 0.3611, 0.5097], ["O", 0.1926, 0.3442, 0.0843], ["O", 0.0451, 0.4201, 0.4373], ["Ti", 0.1289, 0.7452, 0.9542], ["Ti", 0.8307, 0.6464, 0.0649], ["Zn", 0.3902, 0.8349, 0.7214], ["Ti", 0.2194, 0.1284, 0.6232], ["Ti", 0.6719, 0.9388, 0.6307], ["Ti", 0.4824, 0.1674, 0.0098], ["O", 0.1702, 0.2795, 0.585], ["O", 0.271, 0.3447, 0.3462], ["O", 0.2333, 0.0424, 0.246], ["Zn", 0.1112, 0.0722, 0.3589], ["Ti", 0.8595, 0.0932, 0.7501], ["O", 0.5531, 0.9123, 0.5104], ["O", 0.9128, 0.5163, 0.027], ["Zn", 0.7368, 0.3398, 0.6558], ["O", 0.7695, 0.9418, 0.7896], ["O", 0.9688, 0.7411, 0.9576], ["O", 0.4468, 0.7125, 0.4314], ["O", 0.1071, 0.5319, 0.6892], ["O", 0.0517, 0.9119, 0.1407], ["Ti", 0.6034, 0.7725, 0.4252], ["Zn", 0.4062, 0.3627, 0.244], ["O", 0.5746, 0.0802, 0.1858], ["O", 0.1503, 0.5797, 0.0191], ["O", 0.0452, 0.3617, 0.9069], ["Zn", 0.0092, 0.9914, 0.0052], ["O", 0.3668, 0.8962, 0.8784], ["O", 0.743, 0.7442, 0.9669], ["Zn", 0.0714, 0.5651, 0.5289], ["Zn", 0.835, 0.6215, 0.3457], ["O", 0.208, 0.1132, 0.7829], ["O", 0.9256, 0.2326, 0.4388], ["O", 0.5968, 0.2804, 0.0486], ["O", 0.9696, 0.8512, 0.6328], ["O", 0.5717, 0.833, 0.741]]}, "run_times": ["r²SCAN and HSE06 on the channel's crystal in our DFT code (4 atoms): 11 s on 16 vCPUs (Intel Xeon).", "melt, quench and vibrations of the glass with PET-MAD, 6 runs (115 atoms): 2,276 to 3,147 s each on 4 vCPUs (AMD EPYC).", "r²SCAN relaxation of the glass in our DFT code, 6 runs (115 atoms): 285 to 706 s each on 16 vCPUs (AMD EPYC, Intel Xeon).", "levels of the glass in our DFT code, once with HSE06 and twice with dielectric-dependent PBE0, 6 runs (115 atoms): 351 to 687 s each on 16 vCPUs (AMD EPYC, Intel Xeon).", "melt and quench of the insulator on the channel with PET-MAD, 10 runs (297 atoms): 748 to 1,887 s each on 16 vCPUs (AMD EPYC, Intel Xeon).", "r²SCAN relaxation of the stack in our DFT code, 10 runs (387 atoms): 408 to 1,286 s each on 16 vCPUs (Intel Xeon)."]}